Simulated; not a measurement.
{"formula": "WPt2", "space_group": "Immm", "property": "electron–phonon coupling and superconductivity", "method": {"name": "Harmonic phonons and their coupling to the electrons by linear response in r²SCAN, without spin–orbit coupling, and then the isotropic Eliashberg equations, with an assumed μ* of 0.13, the conventional value (arXiv:cond-mat/9604124), which we take at the phonons' root mean square energy", "program": "dft", "known_error": "In our tests on 39 superconductors it gave 0.3 to 5.5 times the measured transition temperature, and typically 1.3 times, on 20 its λ was typically 1.5 times the value inferred from experiment, and a few metals that hardly superconduct, or don't, got transitions of up to 12 K."}, "notes": ["The mesh of phonons stands for a supercell 11 Å wide. The electrons' smearing of 0.4 eV, with which the phonons were calculated, can hide a weak charge-density wave. For the sums over the Fermi surface, the phonons and their coupling were interpolated onto a much denser mesh.", "Spin–orbit coupling is left out, which may matter with W and Pt.", "Our own script gets the gap at 0 K, which is Δ and not 2Δ, from the isotropic transition by Mitrović's fit, the coherence length from that gap, and the penetration depth from λ and the plasma energy, as means over directions for a crystal without defects."], "caution": "Some of these results are doubtful; see the notes after them.", "structure": {"cell": {"a": 2.773, "b": 3.954, "c": 8.3}, "sites": [["W", "2a", 0, 0, 0], ["Pt", "4i", 0, 0, 0.3369]], "relaxed_in": "r²SCAN", "starting_structure": "a calculated one from the Materials Project"}, "values": {"electron_phonon_coupling_lambda": 0.52, "lambda_by_the_element_that_moves": {"W": 0.22, "Pt": 0.3}, "three_lowest_branches_share_of_lambda_percent": 48, "most_strongly_coupled_share_of_the_zone_that_gives_half_of_lambda_percent": 35, "superconducting_temperature_K": 1.3, "superconducting_temperature_at_other_mu_star_K": {"0.10": 2.2, "0.16": 0.71}, "superconducting_temperature_anisotropic_K": 2.5, "superconducting_temperature_by_mcmillans_formula_K": 1.5, "superconducting_temperature_by_allen_and_dynes_formula_K": 1.5, "superconducting_gap_meV": 0.2, "gap_spread_percent": 140, "london_penetration_depth_nm": 40, "coherence_length_nm": 420, "sommerfeld_coefficient_with_phonon_enhancement_mJ_per_K2_per_mol_of_formula_units": 6.1, "states_of_both_spins_at_fermi_level_per_eV_per_atom": 0.57, "plasma_energy_eV": 6.1, "root_mean_square_fermi_speed_1e6_m_per_s": 0.62, "coupling_weighted_logarithmic_mean_phonon_energy_meV": 14, "coupling_weighted_root_mean_square_phonon_energy_meV": 16, "lambda_times_mean_square_phonon_energy_meV2": 120, "phonon_energy_below_which_half_of_lambda_lies_meV": 15, "highest_phonon_energy_meV": 24}, "ground_state": {"method": "r²SCAN", "program": "dft", "energy_above_hull_meV_per_atom": 0, "magnetic_order": "none"}, "notes_on_the_results": {"notes": ["The anisotropic transition temperature is from equations that let the gap vary over the Fermi surface, and follow the density of states away from the Fermi level. At a quarter of that temperature, the middle 90% of the states at the Fermi level have gaps of 0.14 to 0.55 meV, a spread of 144% of their mean.", "With an eighth of the points on the mesh for the Fermi surface, λ comes out within 1%, and the transition within 0.1 K. The full mesh's density of states is within 3% of the converged one. The phonons' own mesh wasn't refined. At q = (0, 0.5, 0.5) and q = (0.5, 0, 0.5) in the reciprocal axes of the cell that is given, where a distortion would double the primitive cell, the phonons are merely interpolated, so an instability there could be missed."]}, "run_times": {"this_property": ["r²SCAN single point (3 atoms, 192 k-points): 4 s on 4 vCPUs (AMD EPYC).", "r²SCAN relaxation (3 atoms, 960 k-points, 4 steps): 9 s on 4 vCPUs (AMD EPYC).", "r²SCAN relaxation (3 atoms, 4,608 k-points, 3 steps): 10 s on 16 vCPUs (AMD EPYC).", "r²SCAN DFPT electron–phonon coupling with its ground state, Boltzmann resistivity and Eliashberg equations (3 atoms, 864 k-points, 32-point q-mesh, 16,384-point fine k- and q-mesh): 14 min on 60 vCPUs (AMD EPYC).", "Together these used 14 vCPU-hours."]}}